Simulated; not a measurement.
{"formula": "RuAl6", "space_group": "Cmcm", "property": "surface energy and work function", "of": {"face": "(0 0 1)", "termination": "half a plane of Al, with Al at 0.88 Å beneath it as cut"}, "method": {"name": "r²SCAN on a slab", "program": "dft", "known_error": "In our r²SCAN tests, work functions were 0.2 eV too low on average and up to 0.7 (37 faces of 16 crystals), and five elements' mean surface energies within 21% of measurement; compounds' are untested."}, "notes": ["The surface stress is rough: in our test on one face of a metal, it went from 0.8 to 1.9 N/m with the mesh and the thickness.", "The cut leaves half of one plane on each side, and a face that ends in a whole plane can have very different values.", "The cut breaks 37.1 Al–Al (2.56 to 2.96 Å) and 8.2 Ru–Al (2.62 Å) bonds per nm², for the two new faces together.", "The slab is bare and stoichiometric. A learned potential (PET-OMat) chose its cut and starting positions, from which r²SCAN relaxed it. A reconstruction may have been missed, and no other thickness was tried."], "values": {"surface_energy_J_per_m2": 1.38, "work_function_eV": 4.32, "tensile_surface_stress_averaged_over_directions_N_per_m": 1.9, "outer_atoms_move_out_from_slab_middle_A": {"Al": 0.01}}, "structure": {"cell": {"a": 7.465, "b": 6.505, "c": 8.945}, "sites": [["Ru", "4c", 0, 0.0349, 0.25], ["Al", "8e", 0.1806, 0, 0], ["Al", "8f", 0, 0.3577, 0.0988], ["Al", "8g", 0.1805, 0.7007, 0.25]], "relaxed_in": "r²SCAN", "starting_structure": "a calculated one from the Materials Project", "slab": {"atoms": 56, "thickness_A": 17.9, "surface_cell": {"a": 4.95, "b": 9.9, "gamma": 82.1}}}, "ground_state": {"method": "r²SCAN", "program": "dft", "energy_above_hull_meV_per_atom": 0, "magnetic_order": "none"}, "notes_on_the_results": {"notes": ["Another cut of this face gives 1.31 J/m², as the mean of its two sides.", "Another cut of this face gives 1.36 J/m², as the mean of its two sides."]}, "run_times": {"this_property": ["The learned potential PET-OMat, screening and relaxations of candidate slabs, 3 runs (at most 112 atoms): from 60 s (1 face) to 4.3 min (13 faces) on 16 vCPUs (Intel Xeon), summing to 6.5 min.", "r²SCAN relaxation in a fixed cell, 6 runs (cell with vacuum): from 1.8 min (28 atoms, 64 k-points, 3 steps) to 10 min (56 atoms, 30 k-points, 5 steps) on 16 vCPUs, summing to 32 min.", "r²SCAN single point, 11 runs: from 15 s (14 atoms, 968 k-points) to 1.9 min (56 atoms, 72 k-points, cell with vacuum) on 16 vCPUs, summing to 9.1 min.", "Together these used 13 vCPU-hours.", "These runs were for 6 cuts of its faces together."]}}